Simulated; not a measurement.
{"fragment": "Ni(CH3CH(CH2)CH3)Cl", "formula": "NiC4H9Cl", "abbreviations": {"CH3CH(CH2)CH3": "isobutyl, C4H9"}, "face": "NiAl(100)", "about": "Part of a network of reactions for the thermal atomic layer deposition of NiAl on itself. The slab was cut from the crystal at rev-vdW-DF2's lattice (a = 2.881 Å), and is 8.6 Å thick, with its lowest 57% of atoms held and Al outermost. In rev-vdW-DF2 its surface energy is 26% above that of the lowest face that was tried, (110), at chemical potentials midway between those of the film's equilibria with its two neighbouring solids. In rev-vdW-DF2's tests of this slab with Cl, CO and an adatom, a finer k-mesh than the energies' moved an energy of adsorption by up to 0.02 eV (1.4%), a wider cell (where the site was the same) by 0.007 eV (0.4%), and more held layers by 0.03 eV (1.9%), where the percentages are of those energies' mean size.", "method": "Plane-wave PAW DFT. rev-vdW-DF2 made the structures and vibrations, from starts that learned potentials proposed, and r²SCAN+rVV10, optB88-vdW and RPBE are single points on those structures. optB88-vdW is close kin to rev-vdW-DF2, so their agreement shows little, and RPBE has no dispersion, so it binds large fragments too weakly. A star marks what is adsorbed. Each fragment is alone in its cell on a clean face, where a film that grows is crowded and rough. Energies are electronic, with no zero-point energy unless they say so. The slab is Al48Ni36, with its lowest 48 atoms held, in a cell of 1.00 nm² by 27.5 Å, with a dipole correction. Its k-mesh is 2×2 shifted for structures and 3×3 shifted for energies, which are extrapolated from a Gaussian smearing of 0.2 eV. Each energy had a search for lower electronic states. rev-vdW-DF2's also tested for a magnet, and the other methods have spin only where it found one. Free molecules and solids were relaxed in rev-vdW-DF2 too, in cells and meshes of their own, and each method has one cutoff for them and the slab. Atoms count as bonded within 1.22 times the sum of their covalent radii plus 0.1 Å, and hollows of different stacking aren't told apart. Wavenumbers are with the slab held still, so by the reduced mass the stretch of a bond to one of its atoms is too low, by up to about half where that atom is much the lighter.", "search": "The learned potential PET-MAD relaxed 112 starts, which were made by docking it at random sites. It then tried 96 changes to the lowest. Another learned potential relaxed 144 more starts. DFT relaxed 5 of the proposed structures.", "known_errors": ["Against 9 binding energies of H, O and small molecules on Ru, Rh and Ir, derived from measurements, the mean absolute error was 0.33 eV (29% of the mean size) in rev-vdW-DF2, 0.49 (43%) in r²SCAN+rVV10, 0.33 (29%) in optB88-vdW and 0.29 (25%) in RPBE. In rev-vdW-DF2, all of them were too strong. RPBE's error is mostly that of NH₃ and two alkanes, which it binds too weakly or not at all. In rev-vdW-DF2, 7 differences between them of over 0.2 eV (0.61 on average) were 25% off, and 100% had the right sign. So rev-vdW-DF2 missed our pass mark (0.2 eV and 25%, with differences under 50% off and 85% right in sign). Trends between faces are barely tested. No measured case had a halogen, a precursor or a large ligand, or was on Mo or a compound.", "In all 26 whole reactions that were checked against tabulated enthalpies (of metal halides, carbonyls and RuO₄), all four methods put the way from the gaseous precursor to the film too far uphill, by a mean 1.6 to 1.9 eV a molecule (47% to 57% of the mean size). Their spread doesn't show this error, and how it's shared among the steps is unknown.", "A random 75 early fragments were searched again, about three times as hard and from another seed. In rev-vdW-DF2 that found a state over 0.1 eV lower (3% of a mean formation energy) in 6 of them, by at most 0.8 eV. The larger ones among them had had about 50 to 65 starts on PET-MAD, where later ones have 112."], "first_starts_that_became_something_else_on_PET-MAD": {"NiHCl* + CH3C(CH2)CH3*": 1, "NiCl* + CH3CH(CH2)CH3*": 1}, "formation_energy_eV": {"reaction": "Ni(solid) + 4 CH4(g) + HCl(g) → Ni(CH3CH(CH2)CH3)Cl* + 4 H2(g)", "rev-vdW-DF2": -0.53, "r²SCAN+rVV10": -0.37, "optB88-vdW": -0.68, "RPBE": 1.04, "range": "1.72 eV, 263% of their mean size (0.31 eV without RPBE)", "signs": "differ, but only by RPBE's"}, "in_rev-vdW-DF2": {"bonded": "Ni to 4 Al and 1 Ni; C to 1 Al; Cl to 1 Al", "bonds_to_the_slab_Å": {"Ni1–Al(s)": [2.36, 2.37, 2.38, 2.46], "Ni1–Ni(s)": [2.73], "C2–Al(s)": [2.1], "Cl15–Al(s)": [2.29]}, "own_bonds_Å": {"Ni1–C2": 2.29, "C2–C5": 1.54, "C5–C7": 1.52, "C5–C11": 1.53, "Ni1–Cl15": 2.37}, "bader_charge_e": -2.58, "bader_charges_e": {"Ni1": -1.11, "C2": -0.61, "C5": 0.07, "C7": 0.02, "C11": 0.02, "Cl15": -0.76}, "work_function_eV": {"clean": 4.22, "with_it": 4.08}, "d_band_centre_of_the_bonded_atoms_when_clean_eV": -1.98, "largest_move_of_a_slab_atom_Å": 0.16, "poses_and_their_eV_above_it_on_the_structures_mesh": [["Ni to 4 Al and 1 Ni; C to 1 Al; Cl to 1 Al", 0.0], ["Ni to 4 Al and 1 Ni; C to 1 Al; Cl to 1 Al", 0.02], ["Ni to 4 Al and 1 Ni; C to 1 Al; Cl to 1 Al", 0.1]], "structure_Å": "Ni1 0.00 0.00 1.33; C2 -2.07 -0.32 2.26; H3 -2.23 -1.38 2.53; H4 -1.17 -0.03 2.87; C5 -3.23 0.56 2.77; H6 -3.86 0.92 1.90; C7 -2.74 1.83 3.45; H8 -3.58 2.49 3.72; H9 -2.18 1.58 4.37; H10 -2.05 2.40 2.80; C11 -4.20 -0.24 3.64; H12 -4.59 -1.11 3.10; H13 -3.68 -0.61 4.54; H14 -5.05 0.39 3.96; Cl15 0.70 -2.04 2.33; Ni(s) -0.04 -0.09 -1.40; Al(s) -0.35 1.95 0.05; Al(s) 1.96 0.41 0.06; Al(s) -2.03 -0.42 0.15; Al(s) 0.43 -2.06 0.06"}, "run_times": ["a search for a fragment's poses with the learned potential PET-MAD (99 atoms): 729 s on 16 vCPUs (Intel Xeon).", "relaxations with a learned potential, and not DFT (99 atoms): 16 s on one shared H100.", "rev-vdW-DF2 relaxation of a slab, 6 runs (84 to 99 atoms): 53 to 744 s each on 16 vCPUs (AMD EPYC, Intel Xeon).", "rev-vdW-DF2 single point on a slab, with a search for lower electronic states, 3 runs (84 to 99 atoms): 37 to 628 s each on 16 vCPUs (AMD EPYC, Intel Xeon).", "r²SCAN+rVV10 single point on a slab, with a search for lower electronic states, 2 runs (84 to 99 atoms): 111 to 130 s each on 16 vCPUs (AMD EPYC).", "optB88-vdW single point on a slab, with a search for lower electronic states, 2 runs (84 to 99 atoms): 46 to 73 s each on 16 vCPUs (AMD EPYC, Intel Xeon).", "RPBE single point on a slab, with a search for lower electronic states, 2 runs (84 to 99 atoms): 44 to 128 s each on 16 vCPUs (Intel Xeon).", "rev-vdW-DF2 force constants of an adsorbate by finite differences in the DFT code, 3 runs (99 atoms): 360 to 1,583 s each on 16 vCPUs (AMD EPYC, Intel Xeon)."]}